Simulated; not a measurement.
{"formula": "GaAl7O12", "space_group": "R-3", "property": "point defect", "of": {"defect": "Mg on Ga's site"}, "method": {"name": "DD-RSH-CAM supercell at one k-point, with the atoms relaxed from where r²SCAN left them after a search in PBEsol, and corrected for its size, with r²SCAN's changes of energy in a larger supercell of 160 atoms", "program": "VASP 6.6.1, with our DFT code for the band gap and the permittivities, and pydefect 0.10.1 for the correction", "known_error": "Four deep acceptors' levels were 0.4 to 1.2 eV deeper than measured; those tests had no larger supercell and no relaxation in the hybrid."}, "notes": ["Charges from +1 to −1 were calculated, in a supercell of 80 atoms whose images lie 9.6 Å apart. There, at one mean-value k-point, away from Γ, VASP relaxed 14 defect structures with PBEsol, and then, with r²SCAN, the best at each charge that the defect held. A relaxation stops, often at its first step in the second functional, once it is predicted to gain under 4 meV more in the first or 8 meV in the second, and that gain is counted. One that runs out of steps may have up to 50 meV left. The size correction (after Kumagai and Oba) uses a static permittivity of 9.6 to 12.0 by axis.", "This Mg has no valence electron left to give once the defect's charge is −1, so at +1 the further holes are on the host's atoms, some of which may have formed a new bond. Only the nearest neighbours are listed, so longer bonds may be left out.", "The remaining notes are on the crystal's structure and ground state.", "The gap in r²SCAN is typically 20 to 30% too narrow, by our tests."], "caution": "Some of these results are doubtful; see the notes after them.", "values": {"host_band_gap_eV": 9.38, "stable_charges": [1, 0, -1], "further_charges_may_be_stable": true, "transition_levels": [{"charges": "+1/0", "above_valence_band_eV": 1.57, "below_conduction_band_eV": 7.82}, {"charges": "0/-1", "above_valence_band_eV": 2.13, "below_conduction_band_eV": 7.25}], "capture_of_a_carrier": {"charge_before": 0, "captures": "electron", "zero_phonon_line_eV": 7.25, "relaxation_energy_eV": 1.73, "mean_phonon_energy_meV": 74, "huang_rhys_factor": 23.4, "classical_barrier_to_nonradiative_capture_eV": 4.39, "emission_peak_if_radiative_eV": 5.52, "emission_width_at_300_K_eV": 0.89}}, "structure": {"cell": {"a": 9.575, "c": 13.056}, "sites": [["Ga", "6c", 0, 0, 0.1435], ["Al", "6c", 0, 0, 0.3511], ["Al", "18f", 0.0017, 0.5011, 0.1475], ["Al", "18f", 0.0024, 0.5004, 0.3514], ["O", "18f", 0.0005, 0.347, 0.7513], ["O", "18f", 0.0025, 0.1565, 0.2523], ["O", "18f", 0.0138, 0.179, 0.5833], ["O", "18f", 0.0139, 0.8276, 0.0815]], "relaxed_in": "r²SCAN", "starting_structure": "an ordered model of a disordered alloy, made by putting other elements into a structure from the Materials Project or the Crystallography Open Database and relaxing it with the learned potential PET-OMat"}, "ground_state": {"method": "r²SCAN", "program": "our DFT code", "energy_above_hull_meV_per_atom": 8, "magnetic_order": "none"}, "notes_on_the_results": {"notes": ["VASP then relaxed the perfect cell and four of the defect's structures in DD-RSH-CAM, on the same lattice. The perfect cell's atoms moved by up to 0.01 Å, which gained 0.02 eV, and the defect's structures were given the same moves beforehand. The valence-band top is the perfect cell's highest level, moved by r²SCAN's step from its k-point to the true top. The gap of 9.38 eV is DD-RSH-CAM's by our DFT code on r²SCAN's structure, plus the 0.05 eV by which relaxing widened it at the cell's k-point. DD-RSH-CAM's share of exact exchange falls from 100% at short range to 32% at long range, which is the inverse of the crystal's electronic permittivity, and is half way between at 0.3 Å.", "With r²SCAN, VASP also relaxed the states that are stable or nearly so in a larger supercell, of 160 atoms whose images lie 11.9 Å apart, and corrected them likewise. That changed their energies by +0.01 eV at 0 and −0.02 eV at −1. DD-RSH-CAM wasn't run in that cell, and its energies at those charges are given the same changes.", "As the Fermi level rises through the gap, the defect's charge goes from +1 to 0, then −1. (+1/0) lies 1.57 eV above the valence-band top and 7.82 eV below the conduction-band bottom. (0/−1) lies 2.13 eV above the valence-band top and 7.25 eV below the conduction-band bottom.", "Counting from the valence-band top, the study from r²SCAN's energies, in HSE06's gap of 7.4 eV, has (0/−1) at 1.52 eV. That puts (0/−1) 5.88 eV below HSE06's conduction-band bottom. That study's energy at a charge of 0 isn't plain r²SCAN's, whose self-interaction tends to spread a carrier. The trapped hole's energy is taken from its orbital, as calculated in the same structure without that carrier.", "At a charge of −1, it has 6 O at 1.97 to 2.10 Å, where Ga had 6 O at 1.90 to 2.05 Å. At a charge of 0, with one unpaired electron and 83% of the atoms' spin on one O, it has 5 O at 1.90 to 2.12 Å, where Ga had 6 O at 1.90 to 2.05 Å (of which 1 O is now 2.34 Å away). At a charge of +1, it has 6 O at 1.87 to 2.23 Å, where Ga had 6 O at 1.90 to 2.05 Å, and one O atom has moved 0.9 Å off its site.", "The defect's own relaxation in DD-RSH-CAM gained 0.07 eV at +1, 0.05 eV at 0 and 0.03 eV at −1. With self-interaction taken out, the study in r²SCAN traps a hole 1.52 eV from the valence-band top, at a charge of 0. Methods can differ by half an eV or more on such a carrier, even on one structure.", "At a charge of 0 the defect can capture an electron from the conduction-band bottom, which frees 7.25 eV. The atoms then move, by 1.8 amu^½ Å in mass-weighted distance, and give 1.73 eV to phonons, so the emission peaks at 5.52 eV. Of that relaxation, 0.45 eV is the correction for the cell's size, mostly for the ions' polarisation beyond it. The motion and its forces are only those within the cell. By the forces that set off that motion, the phonons' mean energy is 74 meV, and so the Huang–Rhys factor is 23. That makes the band 0.84 eV wide at half its height in the cold, and 0.89 eV at 300 K. The two states' parabolas cross 4.4 eV up, which is the classical barrier to capture without light. Any error in DD-RSH-CAM's gap passes into these energies. Stiff modes rule the phonons' mean energy, so the Huang–Rhys factor is a lower bound. This hybrid's light wasn't checked against measurement.", "No starting structure put a second hole into the first one's distortion, so a state with two may lie lower than any here, which would deepen its level or add one.", "In the study in r²SCAN, the last hole at a charge of +1 is bound hardly more deeply, if at all, than one that traps itself in the perfect crystal, which gains 0.85 eV with its self-interaction avoided. So it may belong or pass to the host, and that charge may not be stable. In our tests on nine oxides of Zn, Cd or main-group metals, DD-RSH-CAM's gap was always wider than the measured one, by 0.7 eV on average. So this gap may be too wide, and levels may lie nearer one edge or both than is given."]}, "run_times": {"this_property": ["Our DFT code, r²SCAN DFPT permittivity and Born charges with their ground state (40 atoms, 32 k-points, further k-points of its own for the field's response): 16 s on 16 vCPUs (AMD EPYC).", "Our DFT code, RPA@r²SCAN dielectric matrix at one q-point with its ground state (40 atoms, 4 k-points, 1,442 empty bands, 150 eV screening cutoff): 44 s on 16 vCPUs (AMD EPYC).", "Our DFT code, DD-RSH-CAM single point (40 atoms, 3×3×3 k-mesh): 61 s on 16 vCPUs (AMD EPYC).", "Our DFT code, DD-RSH-CAM's screened stand-in single point with band energies (40 atoms, 3×3×3 k-mesh, bands at 4 k-points): 2.1 min on 16 vCPUs (AMD EPYC).", "Our DFT code, r²SCAN single point (40 atoms, 32 k-points): 21 s on 4 vCPUs (AMD EPYC 7R32).", "Our DFT code, HSE06 single point with band energies (40 atoms, 3×3×3 k-mesh, bands at 4 k-points): 71 s on 16 vCPUs (AMD EPYC 9R45).", "Our DFT code, r²SCAN single point with band energies (40 atoms, 54 k-points, bands at 4 k-points): 31 s on 4 vCPUs (AMD EPYC 7R43).", "Our DFT code, r²SCAN DFPT Γ-point phonons, permittivity and Born charges with their ground state (40 atoms, 32 k-points, further k-points of its own for the field's response): 69 s on 16 vCPUs (AMD EPYC).", "pydefect, finite-size charge corrections, 25 runs: 2 to 3 s each on 4 vCPUs, summing to 53 s.", "Its runs, timed or not, include those on the perfect crystal, and the semilocal search for the defect's structures."]}}